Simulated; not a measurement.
{"conductor": "Mo (bcc)", "boundary": "Σ9 (221)[1-10] symmetric tilt boundary", "disorientation_deg": 38.9, "guest": "H", "series": ["The resistance that guests add to the Σ9 (221)[1-10] symmetric tilt boundary of Mo (bcc)", "The resistance that H adds to conductors' grain boundaries"], "method": "Landauer transmission at zero bias between two semi-infinite perfect crystals, from plane-wave PAW DFT in our DFT code, in r²SCAN, PBEsol and LAK (the meta-GGA of Lebeda, Aschebrock and Kümmel), all on one structure. The junction's potential comes from a slab of 96 atoms, with about 15 Å or more of each crystal, k-points that span 38 Å or more, a Gaussian smearing of 0.1 eV and no search for lower electronic states. Each crystal's potential comes from a bulk run of its own. The plane waves fade out smoothly around 510 eV in r²SCAN, 480 eV in PBEsol and 570 eV in LAK. The conductance per area, G, is averaged over the electrons' energies at 300 K, with the atoms at rest, and is summed over 972 inequivalent k-points in r²SCAN, which the program refined. With G₁ and G₂ the perfect crystals' ballistic conductances, the specific resistance is 1/G − (1/G₁ + 1/G₂)/2, a formula that takes the arriving electrons' directions to be randomised. 1 fΩ m² is 10⁻¹⁵ Ω m². Those sizes and methods are of the cell with 3.36 guests per nm². The clean boundary has the same cutoffs, in its own repeat.", "structure_found_by": "The clean boundary is flat, ordered and at 0 K. 2,427 trials on interatomic potentials, ranked by the learned potential PET-MAD, proposed its forms. r²SCAN relaxed the best in a periodic bicrystal, whose boundaries are about 13 Å apart, and this is the lowest that ended soundly, or the simplest that ties with it. It was then set between two perfect crystals at r²SCAN's lattice, which were held at the offset of that bicrystal's grains, and r²SCAN relaxed the 20 Å between them again, in a slab with about 7 Å or more of each. At 1.12 guests per nm², a learned potential proposed the guest's sites, r²SCAN relaxed 8 of them, and the lowest sound one was taken. Each denser cell starts from that site in a smaller repeat, with no new search, so it needn't be the lowest form at its coverage, and whether it would form wasn't calculated. Every cell was relaxed as a bicrystal with guests at one of its two boundaries, whose grains could part and slide, and then between perfect crystals as the clean one was. The guests are an ordered array, and not a random one. The dilute guest had no moment over 0.1 μB, so no cell has spin.", "tests": "On 15 ordered grain boundaries in 11 conductors, 25 Å of each crystal in the slab changed the resistance by at most 0.5%. Relaxing a region about 10 Å thicker around each of those boundaries changed its resistance by at most 2%. As a second code, SIESTA with TBtrans repeated 200 of our smaller ordered boundaries in PBEsol, on the same structures and by the same formula. Of those, 95 had a guest, and 183 were drawn at random. It gave no result on 2 more. Our DFT code's whole resistance differed from SIESTA's by a median 1.3%, and by at most 20%. In seven null tests, in which the guest was the host's own atom in a shaken supercell, the resistance came within 1.5% of the clean boundary's, and our margin for a real change is twice that. Without the refined run, what the guests add in the main method moved by a median 0.2% of the clean boundary's resistance, and by at most 3%, in 51 cells of 19 cases. A null test at copper's coherent twin was then 3.6% off, so without that run the margin is 7% at a boundary that reflects under a tenth.", "lab_check": "We found no usable measurement of what a known amount of an impurity adds to a boundary's resistance. On elemental metals' clean boundaries this method missed its lab check, as in earlier studies, since real polycrystals resisted up to several times as much.", "the_dilute_site": {"about": "In r²SCAN, PBEsol and RPBE, on r²SCAN's structures, scaled to each method's lattice, at a fixed length and at 0 K. A negative energy favours the boundary over the guest's lowest site in the bulk. In 20 tests, twice the area moved such an energy by about 0.04 eV on average (3 to 6% of the mean size), and by 0.2 eV at most. The lab check above isn't of these energies.", "sort": "an added atom", "distance_from_the_boundary's_plane_A": 0.75, "segregation_energy_eV": {"r²SCAN": -0.89, "PBEsol": -0.92, "RPBE": -0.84}}, "by_coverage": [{"guests_per_nm2": 1.12, "guests'_spacing_along_their_rows_and_between_those_A": [9.5, 9.4], "doubts": ["Some of these results are doubtful; see the notes after them."], "results": {"r²SCAN": {"specific_resistance_fOhm_m2": 0.893, "conductance_per_fOhm_m2": 0.5784, "perfect_crystal's_ballistic_conductance_per_fOhm_m2": 1.2, "percent_of_channels_reflected": 51.7, "program's_estimate_of_the_k_sum's_error_in_the_conductance_percent": 0.8}, "PBEsol": {"specific_resistance_fOhm_m2": 0.848, "conductance_per_fOhm_m2": 0.6039, "perfect_crystal's_ballistic_conductance_per_fOhm_m2": 1.24, "percent_of_channels_reflected": 51.2, "program's_estimate_of_the_k_sum's_error_in_the_conductance_percent": 0.8}, "LAK": {"specific_resistance_fOhm_m2": 0.943, "conductance_per_fOhm_m2": 0.552, "perfect_crystal's_ballistic_conductance_per_fOhm_m2": 1.15, "percent_of_channels_reflected": 52.0, "program's_estimate_of_the_k_sum's_error_in_the_conductance_percent": 0.9}}, "clean_boundary's_specific_resistance_fOhm_m2": {"r²SCAN": 0.894, "PBEsol": 0.846, "LAK": 0.944}, "added_resistance_fOhm_m2": {"r²SCAN": 0.0, "PBEsol": 0.002, "LAK": -0.002}, "added_as_percent_of_the_clean": {"r²SCAN": 0, "PBEsol": 0, "LAK": 0}, "agreement": "The change is within our margin of 3% in every method.", "in_r²SCAN": {"guest's_neighbours_within_1.25_times_its_shortest_bonds_A": {"Mo": [1.92, 2.0, 2.04, 2.07, 2.43]}, "widening_over_the_clean_boundary_A": 0.02, "grains'_slide_from_the_start_A": 0.01, "largest_change_in_a_distance_under_3.5_A_from_the_start_A": 0.02, "guest's_Bader_charge_e": -0.48}, "notes_on_the_results": {"doubts": ["In r²SCAN and PBEsol and LAK this cell or the clean one lacks the second, refined self-consistent run, so their difference is less sure.", "In the transmission's longer slab r²SCAN leaves a force of 0.11 eV/Å on a relaxed atom."]}}, {"guests_per_nm2": 3.36, "guests'_spacing_along_their_rows_and_between_those_A": [4.5, 6.7], "doubts": ["Some of these results are doubtful; see the notes after them."], "results": {"r²SCAN": {"specific_resistance_fOhm_m2": 0.93, "conductance_per_fOhm_m2": 0.5667, "perfect_crystal's_ballistic_conductance_per_fOhm_m2": 1.2, "percent_of_channels_reflected": 52.7, "program's_estimate_of_the_k_sum's_error_in_the_conductance_percent": 0.8}, "PBEsol": {"specific_resistance_fOhm_m2": 0.89, "conductance_per_fOhm_m2": 0.5888, "perfect_crystal's_ballistic_conductance_per_fOhm_m2": 1.24, "percent_of_channels_reflected": 52.4, "program's_estimate_of_the_k_sum's_error_in_the_conductance_percent": 0.8}, "LAK": {"specific_resistance_fOhm_m2": 0.98, "conductance_per_fOhm_m2": 0.5405, "perfect_crystal's_ballistic_conductance_per_fOhm_m2": 1.15, "percent_of_channels_reflected": 53.0, "program's_estimate_of_the_k_sum's_error_in_the_conductance_percent": 0.8}}, "clean_boundary's_specific_resistance_fOhm_m2": {"r²SCAN": 0.894, "PBEsol": 0.846, "LAK": 0.944}, "added_resistance_fOhm_m2": {"r²SCAN": 0.036, "PBEsol": 0.044, "LAK": 0.036}, "added_as_percent_of_the_clean": {"r²SCAN": 4, "PBEsol": 5, "LAK": 4}, "agreement": "All 3 methods with a value have it raise the resistance, by 4% to 5%.", "in_r²SCAN": {"guest's_neighbours_within_1.25_times_its_shortest_bonds_A": {"Mo": [1.92, 2.0, 2.02, 2.08]}, "widening_over_the_clean_boundary_A": 0.07, "grains'_slide_from_the_start_A": 0.07, "largest_change_in_a_distance_under_3.5_A_from_the_start_A": 0.06, "guest's_Bader_charge_e": -0.49}, "notes_on_the_results": {"doubts": ["In r²SCAN and PBEsol and LAK this cell or the clean one lacks the second, refined self-consistent run, so their difference is less sure.", "In the transmission's longer slab r²SCAN leaves a force of 0.11 eV/Å on a relaxed atom."]}}], "the_boundary": {"about": "In r²SCAN, for the clean boundary in the periodic bicrystal. A bond joins atoms within 3.8 Å. An atom is disturbed if its neighbours lie, as a root mean square, over a tenth of the shortest bond from their places in either grain.", "lattice_constants_A": [3.151, 3.151, 3.151], "energy_J_m2": 2.258, "excess_volume_A3_per_A2": 0.25, "repeat's_area_A2": 29.8, "the_boundary's_plane_is": "no mirror or glide plane", "disturbed_atoms_per_nm2": 33.6, "net_bonds_missing_per_nm2": 13.4, "shortest_distances_A": {"bicrystal": {"Mo–Mo": 2.41}, "bulk": {"Mo–Mo": 2.73}}}, "structure_at_3.36_guests_per_nm2": {"guest's_place_among_the_atoms_between_counted_from_0": 18, "repeat_in_the_plane_A": [[4.4559, 0.0, 0.0], [2.2279, 6.6838, 0.0]], "lower_crystal": {"fills_the_heights_below_A": 3.03, "vectors_A": [[-4.4559, 0.0, 0.0], [-2.2279, -6.6838, 0.0], [-2.2279, -1.4853, 0.5251]], "atoms_A": [["Mo", 2.227, 1.361, 6.444]]}, "atoms_between_A": [["Mo", 4.455, 3.585, 3.295], ["Mo", 2.227, 2.107, 3.82], ["Mo", 4.455, 0.62, 4.341], ["Mo", 4.455, 5.824, 4.863], ["Mo", 2.227, 4.339, 5.396], ["Mo", 4.454, 2.849, 5.918], ["Mo", 2.226, 1.362, 6.434], ["Mo", 2.226, 6.562, 6.971], ["Mo", 4.455, 5.076, 7.504], ["Mo", 2.226, 3.585, 8.007], ["Mo", 4.454, 2.104, 8.534], ["Mo", 2.227, 0.62, 9.076], ["Mo", 2.228, 5.822, 9.591], ["Mo", 4.449, 4.341, 10.111], ["Mo", 2.228, 2.842, 10.634], ["Mo", 4.455, 1.423, 11.076], ["Mo", 4.458, 6.532, 11.752], ["Mo", 2.218, 4.986, 12.103], ["H", 4.676, 4.668, 12.154], ["Mo", 4.474, 0.757, 13.419], ["Mo", 2.251, 2.277, 13.455], ["Mo", 4.481, 3.792, 13.946], ["Mo", 2.265, 5.196, 14.719], ["Mo", 2.258, 0.025, 15.19], ["Mo", 4.485, 1.572, 15.75], ["Mo", 2.256, 3.021, 16.173], ["Mo", 4.488, 4.505, 16.729], ["Mo", 2.258, 5.973, 17.289], ["Mo", 2.258, 0.792, 17.795], ["Mo", 4.485, 2.285, 18.307], ["Mo", 2.259, 3.766, 18.844], ["Mo", 4.486, 5.251, 19.372], ["Mo", 0.03, 0.058, 19.892], ["Mo", 2.258, 1.545, 20.42], ["Mo", 4.486, 3.028, 20.942], ["Mo", 2.258, 4.512, 21.471], ["Mo", 4.486, 5.997, 21.987], ["Mo", 4.486, 0.791, 22.518]], "upper_crystal": {"fills_the_heights_above_A": 22.778, "vectors_A": [[4.4559, 0.0, 0.0], [2.2279, 6.6838, 0.0], [2.2279, 1.4853, 0.5251]], "atoms_A": [["Mo", 4.486, 5.251, 19.365]]}}, "run_times": ["r²SCAN relaxation between two leads, in our DFT code (63 atoms): 13 s on one H200.", "r²SCAN relaxation of a bicrystal and its third vector, in our DFT code, 2 runs (144 to 145 atoms): 93 to 366 s each on 32 vCPUs (AMD EPYC, AMD EPYC 9755).", "r²SCAN relaxation between two leads, in our DFT code (190 atoms): 478 s on 32 vCPUs (AMD EPYC).", "r²SCAN transmission in our DFT code, 3 runs (95 to 286 atoms): 77 to 904 s each on one H100.", "PBEsol transmission in our DFT code, 3 runs (95 to 286 atoms): 62 to 609 s each on one H100.", "LAK transmission in our DFT code, 3 runs (95 to 286 atoms): 82 to 898 s each on one H100.", "r²SCAN relaxation of a bicrystal and its third vector, in our DFT code, 2 runs (48 to 49 atoms): 35 to 69 s each on 16 vCPUs (AMD EPYC, AMD EPYC 9R45).", "r²SCAN relaxation between two leads, in our DFT code (64 atoms): 14 s on one H100."]}